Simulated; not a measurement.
{"formula": "Tl2P2S6", "space_group": "Immm", "property": "lattice thermal conductivity", "of": {"temperature_K": 600}, "method": {"name": "the phonons' Boltzmann equation with three-phonon, four-phonon and isotope scattering, and wave-like tunnelling between branches, on forces from r²SCAN", "program": "The DFT code, phono3py 4.13 and FourPhonon 1.3, with our own scripts for the force constants", "known_error": "In our tests near 300 K, some in PBEsol, crystals that were too anharmonic for this method or had imaginary modes came out at 0.3 to 4 times the measured value."}, "notes": ["Wavevectors q are in the reciprocal axes of the conventional cell.", "The vibrations are calculated without spin–orbit coupling, which can shift them with such heavy atoms.", "The remaining notes are on the crystal's structure and ground state.", "The gap in r²SCAN is typically 20 to 30% too narrow, by our tests."], "caution": "Some of these results are doubtful; see the notes after them.", "values": {"conductivity_W_per_m_K": null}, "structure": {"cell": {"a": 6.982, "b": 8.075, "c": 9.08}, "sites": [["Tl", "4g", 0, 0.2592, 0], ["P", "4i", 0, 0, 0.3374], ["S", "4h", 0, 0.1927, 0.5], ["S", "8m", 0.2406, 0, 0.2227]], "relaxed_in": "r²SCAN", "starting_structure": "a measured one from the Crystallography Open Database"}, "ground_state": {"method": "r²SCAN", "program": "dft", "energy_above_hull_meV_per_atom": 0, "magnetic_order": "none"}, "notes_on_the_results": {"notes": ["The conductivity isn't settled, since at 600 K the calculated widths of its phonons are on average 35.2% of their frequencies, counting none as over 100%, and we trust this perturbation theory only up to 8%. Without four-phonon scattering, whose calculated rates are unsure once they are so high, the mean width would be 12.6%. The fitted force constants give no imaginary phonon.", "The solution itself came to 0.29 W/(m K), as a mean over directions. That and the figures below may be far off, and count as no values. In our tests, crystals that were too anharmonic mostly came out at 0.4 to 0.9 times their measured conductivities, but CuI at 4 times. The force constants were fitted to the forces in 128 randomly displaced supercells, with Born charges found by perturbation theory with r²SCAN.", "By direction, the solution came to 0.33 W/(m K) along a, 0.18 along b and 0.35 along c.", "The heat capacity is 1.55 MJ/(m³ K). In displacements as large as classical thermal motion's, the cubic forces are 24% of the harmonic ones. The strongest bonds set that figure, which says little of a loosely held atom. Over all the modes, most of which carry little heat, the phonons' widths are on average 35.2% of their frequencies, and would be 12.6% without four-phonon scattering. Four-phonon collisions make 61% of the scattering of those that carry the heat.", "Half of the heat is carried by phonons below 36 cm⁻¹, and nine tenths below 538, in a spectrum that reaches 667 and whose widest gap runs from 415 to 510. Half is carried by free paths of over 0.76 nm, in modes that hold 2.7% of the heat capacity. Half is carried by phonons that are faster than 1.0 km/s, and half by those that live longer than 0.80 ps. These medians follow whichever modes still carry the heat, so more scattering can raise them.", "By frequency, in steps of 100 cm⁻¹ from zero, the shares of the heat are 63, 8, 10, 7, 0 and 9%, with 3% above 600. By branch, counted from the lowest at each wavevector, the first 6 carry 16, 18, 9, 2, 7 and 2%, and the other 24 together 46%.", "These are the 8 modes with the largest shares of the heat on this mesh of 882 wavevectors, each with its number of equivalent wavevectors, its frequency, speed and lifetime, and their joint share: branch 3 at q = (1/9, 0, 0), ×2, 15 cm⁻¹, 2.6 km/s, 4.3 ps, 3.0%; branch 2 at q = (0, 1/7, 1/7), ×4, 11 cm⁻¹, 1.3 km/s, 9.0 ps, 3.0%; branch 2 at q = (1/9, 1/7, 0), ×4, 12 cm⁻¹, 1.5 km/s, 5.2 ps, 2.2%; branch 2 at q = (0, 0, 1/7), ×2, 8 cm⁻¹, 1.4 km/s, 9.8 ps, 2.0%; branch 1 at q = (1/9, 1/7, 1/7), ×8, 13 cm⁻¹, 1.2 km/s, 3.4 ps, 1.8%; branch 2 at q = (0, 1/7, 0), ×2, 9 cm⁻¹, 1.4 km/s, 7.2 ps, 1.7%; branch 2 at q = (1/9, 0, 0), ×2, 7 cm⁻¹, 1.3 km/s, 9.2 ps, 1.6%; branch 3 at q = (0, 1/7, 0), ×2, 12 cm⁻¹, 2.1 km/s, 3.2 ps, 1.6%. The modes nearest Γ also stand for the longer waves that the mesh misses, so their shares, and those of the lowest frequencies, depend on the mesh. The four-phonon rates are sampled at random, so the lifetime and share of a mode that is scattered mostly that way can be far off.", "It would be 64% higher without four-phonon scattering, the same with one isotope of each element, and the same by relaxation times, which treat every collision as resisting the flow. Tunnelling between modes gives 78% of it, or 0.22 W/(m K), which is left out of the shares of the heat above. Our own correction for the longest sound waves, which phono3py's mesh samples poorly, gives 2% of the conductivity. In grains of 100 nm, whose walls scatter every phonon, it is 0.29 W/(m K), or 100% as much. That includes 0.22 W/(m K) of tunnelling, which was calculated again with the walls' scattering added to the modes' widths. Of the heat in those grains, tunnelling aside, half is carried below 40 cm⁻¹ and nine tenths below 539, and the lowest three branches carry 41%. With tunnelling, the conductivity within such a grain is 0.33 W/(m K) along a, 0.18 along b and 0.35 along c. Tunnelling isn't calculated again for the mean values without four-phonon scattering and with one isotope of each element, but is held at 0.22 W/(m K).", "By the fitted force constants, the lowest optical mode at Γ is 21 cm⁻¹, moving the atoms mostly along a, with 99% of its kinetic energy on Tl; and the lowest mode of the waves that double the cell, at q = (0, 1/2, 1/2), is 18 cm⁻¹, moving the atoms mostly along a, with 88% of its kinetic energy on Tl. Under 40 cm⁻¹ the fit can be off by tens of cm⁻¹, and can hide a weak instability. A mode can be low because its atoms are heavy, so these shares needn't show which atom is held most loosely.", "At 600 K its phonons are strongly damped. Heat then also shifts their frequencies, which is left out, and can change the value by a third or more.", "A separate calculation of its harmonic spectrum, by frozen waves, found no imaginary mode at its own wavevectors."]}, "run_times": {"this_property": ["Drawing of randomly displaced supercells: 2 s on 4 vCPUs (AMD EPYC).", "r²SCAN single point, 98 runs: from 7 s (50 atoms, 6 k-points) to 15 s (50 atoms, 9 k-points) on 16 vCPUs (AMD EPYC), summing to 16 min.", "r²SCAN single point, 34 runs: from 13 s (30 atoms, 9 k-points) to 24 s (40 atoms, 6 k-points) on 4 vCPUs (AMD EPYC), summing to 11 min.", "r²SCAN DFPT permittivity and Born charges with their ground state (10 atoms, 72 k-points, 180-point k-mesh for the density and further k-points of its own for the field's response): 21 s on 16 vCPUs (AMD EPYC).", "phono3py and FourPhonon, phonon Boltzmann transport with three-phonon scattering and randomly sampled four-phonon processes, after a fit of force constants to given forces (10 atoms, 882 three-phonon q-points): 2.4 min on 16 vCPUs (Intel Xeon).", "Together these used 5.8 vCPU-hours."]}}